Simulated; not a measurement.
{"formula": "Ca3Pd2", "space_group": "R-3", "property": "electric field gradients and quadrupole couplings", "method": {"name": "r²SCAN", "program": "our DFT code", "known_error": "In our tests on 74 crystals, 83 quadrupole couplings of various elements lay typically 10% from the measured ones, and within 25% four times in five, though small ones can be far off."}, "notes": ["The gradients are for atoms at rest. Vzz is the tensor's principal value of largest size. A coupling is the size of eQVzz/h, for the isotope's tabulated quadrupole moment Q (Stone, IAEA, INDC(NDS)-0833, 2021). A site's number counts its element's sites in the structure's order.", "The gradient at Pd is what is left of large parts that cancel. In our repeats of gradients over 0.3 × 10²¹ V/m² that passed our other checks, our DFT code's and VASP's sizes differed by over a quarter at 3 of 36 sites of Pd and 12 of 55 of Pt."], "caution": "Some of these results are doubtful; see the notes after them.", "values": {"sites": {"Ca1": {"Vzz_1e21_V_per_m2": 1.02, "asymmetry": 0.0, "Vzz_axis": "along c (towards a neighbouring Ca)", "isotope": "43Ca", "quadrupole_coupling_size_MHz": 1.0, "highest_NQR_line_MHz": 0.215}, "Ca2": {"Vzz_1e21_V_per_m2": 2.15, "asymmetry": 0.0, "Vzz_axis": "along c", "isotope": "43Ca", "quadrupole_coupling_size_MHz": 2.12, "highest_NQR_line_MHz": 0.453}, "Ca3": {"Vzz_1e21_V_per_m2": 1.08, "asymmetry": 0.84, "Vzz_axis": "at 76° to its shortest bond (to Pd)", "isotope": "43Ca", "quadrupole_coupling_size_MHz": 1.06, "highest_NQR_line_MHz": 0.21}, "Pd": {"Vzz_1e21_V_per_m2": -6.75, "asymmetry": 0.28, "isotope": "105Pd", "quadrupole_coupling_size_MHz": 108, "highest_NQR_line_MHz": 31.8}}}, "structure": {"cell": {"a": 8.924, "c": 16.886}, "sites": [["Ca", "3a", 0, 0, 0], ["Ca", "6c", 0, 0, 0.2036], ["Ca", "18f", 0.0119, 0.2616, 0.5933], ["Pd", "18f", 0.0213, 0.6093, 0.5657]], "relaxed_in": "r²SCAN", "starting_structure": "a calculated one from the Materials Project"}, "ground_state": {"method": "r²SCAN", "program": "our DFT code", "energy_above_hull_meV_per_atom": 0, "magnetic_order": "none"}, "notes_on_the_results": {"notes": ["At Pd, a coarser mesh of k-points may change the gradient by up to a quarter, or by 0.04 × 10²¹ V/m² where it is small.", "Where the asymmetry is near 1, Vzz's sign and axis say little."]}, "run_times": {"this_property": ["Our DFT code, r²SCAN single point with electric field gradients, 2 runs (15 atoms): 11 s (324 k-points) and 19 s (588 k-points) on 16 vCPUs (AMD EPYC)."]}}